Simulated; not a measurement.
{"formula": "ErPuI6", "space_group": "R-3", "property": "refractive index and optical absorption", "method": {"name": "r²SCAN+rVV10 by independent particles, moved to HSE06's gap, without excitons, local fields, phonons or spin–orbit coupling", "program": "our DFT code", "known_error": "We have no test on magnets or with 4f electrons held in the core, and in our tests on 54 other crystals with direct gaps over 1.2 eV, it missed the refractive index measured below the gap by 3% on average."}, "notes": ["Spin–orbit coupling, which is left out, splits a partly filled f shell, and may change the gap and this spectrum markedly.", "The onsets share the error of HSE06's gap. We have no test on such magnets, and in our tests on four magnetic dioxides of actinides HSE06 missed the measured gap by 0.3 eV on average.", "The remaining notes are on the crystal's structure and ground state.", "Er is calculated as trivalent, with its 4f electrons held in the core, so their moment and levels are left out. Its PAW file is pslibrary's, regenerated with an added f projector that was set by agreement with VASP.", "A partly filled 5f shell has several states in r²SCAN, and a calculation can end in one that is up to 0.1 eV per atom above the lowest, with another gap and another ranking of the magnetic orders.", "r²SCAN puts the filled 5f levels of plutonium too high and the empty ones too low, so the real gap may be much wider than r²SCAN's, as it was by 1.5 to 2 eV in our tests of three dioxides.", "r²SCAN+rVV10 can choose the wrong magnetic order, or give one to a crystal that really has none."], "caution": "Some of these results are doubtful; see the notes after them.", "structure": {"cell": {"a": 7.443, "c": 20.691}, "sites": [["Er", "3a", 0, 0, 0], ["Pu", "3b", 0, 0, 0.5], ["I", "18f", 0.0075, 0.3299, 0.7485]], "relaxed_in": "r²SCAN+rVV10", "starting_structure": "a calculated one from the Alexandria database"}, "values": {"refractive_index_at_long_wavelengths": 2.08, "electronic_permittivity": 4.31, "refractive_index_at_589_nm": 2.16, "refractive_index_at_589_nm_by_polarisation": {"across c": 2.15, "along c": 2.17}, "birefringence_at_long_wavelengths": 0.012, "birefringence_at_589_nm": 0.021, "abbe_number": null, "onset_of_direct_absorption_at_1_per_μm_eV": 2.81, "onset_above_band_gap_eV": 0.29, "onset_of_direct_absorption_at_10_per_μm_eV": 4.57, "direct_absorption_at_589_nm_per_μm": 0, "efficiency_of_an_ideal_solar_cell_0.5_μm_thick_by_direct_absorption_percent": 5.1}, "ground_state": {"method": "r²SCAN+rVV10", "program": "our DFT code", "energy_above_hull_meV_per_atom": 58, "magnetic_order_without_4f_moments": "antiferromagnetic", "kind_of_order_is_decided_in_this_method": false}, "notes_on_the_results": {"notes": ["Every transition is moved up by 1.53 eV, which makes the least direct gap 2.56 eV, as in HSE06. The band gap in HSE06 is 2.53 eV, and without phonons nothing is absorbed between the two.", "The transition across r²SCAN+rVV10's least direct gap is forbidden or nearly so: its Kane energy 2|p|²/m is under 0.01 eV. No transition at that point up to 3.0 eV higher has a mean Kane energy of 1 eV.", "Some polarisation reaches 1 per μm at 2.79 eV, but from 2.97 to 3.18 eV none does, and only at 3.23 eV do they all. By axis, it is first reached at 3.21 eV across c and 2.80 eV along c.", "Up to 10 eV, the mean ε₂, smoothed, has peaks of 0.79 at 3.5 eV, 5.9 at 5.9 eV and 5.2 at 8.2 eV.", "The mean index rises by 0.0775 from 656 to 486 nm, for an Abbe number of 15.0, which doesn't count, since the crystal absorbs at or near those wavelengths.", "Sunlight (AM1.5G) offers 5.9 mA/cm² above the band gap of 2.53 eV, of which a film 500 nm thick on a mirror, with no reflection at its front, absorbs 2.5. With only the radiative loss of a perfect absorber with that gap, a film's efficiency would be 5.1%. That is as uncertain as the absorption near the edge.", "The shift exceeds the gap that it corrects, so the strength of the absorption near the edge is uncertain. Where that absorption is strong, the index is uncertain too, even at long wavelengths. In a magnet one shift for all transitions is crude, and those within an ion's own shell, which colour many such crystals, are missing. Its magnetic order, with its orbitals, has less symmetry than the given structure, and so adds to any difference between polarisations. Domains, or warmth, would average that part out. With Pu, spin–orbit coupling could lower the edge by as much as 1.2 eV. If p, d or f levels of Pu and I form a band edge, spin–orbit coupling mixes them, which can brighten a weak or forbidden transition, though not one that parity forbids, and can shrink the spread between polarisations. The 4f electrons of Er are held in the core, so every transition from or to them is missing, and the real crystal can absorb light below these onsets. r²SCAN+rVV10 misplaces the f levels of Pu, so the transitions from or to them are unreliable.", "The order of its spins splits polarisations that the given structure makes alike, so the spread of the onsets is unsure, and the birefringence may owe something to that order.", "A weaker band lies below the main absorption, and the onset at 1 per μm may be either's.", "The remaining notes are on the crystal's structure and ground state.", "The ground state's moments on plutonium are the spins alone, without the orbital moments that spin–orbit coupling brings. The real moments on plutonium, and their order, may be quite different, or they may vanish.", "The magnetic order is undecided, since the lowest states are too close to rank with confidence.", "In its magnetic order, a distortion strains the crystal by up to 0.4%, which is averaged out in the structure that is given."]}, "run_times": {"this_property": ["Our DFT code, HSE06 single point with band energies, 2 runs (16 atoms, 18 k-points, bands at 3 k-points, spin-polarised): 27 to 35 min each on 32 vCPUs.", "Our DFT code, PBEsol+U single point, 2 runs (16 atoms, 4 k-points, spin-polarised): 10 s to 1.9 min each on 4 vCPUs (AMD EPYC).", "Our DFT code, PBEsol+U search for the lowest filling of the orbitals (16 atoms, 4 k-points, spin-polarised, light settings): 2.1 min on 4 vCPUs (AMD EPYC).", "Our DFT code, r²SCAN+rVV10 single point with independent-particle optics (16 atoms, 64 k-points, 144 empty bands, spin-polarised): 36 min on 32 vCPUs (AMD EPYC).", "Our DFT code, r²SCAN+rVV10 single point with independent-particle optics (16 atoms, 64 k-points, 1 k-point for the optics, 63 empty bands, spin-polarised): 11 min on 16 vCPUs (Intel Xeon).", "Together these used 55 vCPU-hours."]}}